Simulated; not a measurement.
{"formula": "GaAl3O6", "space_group": "P-1", "property": "elastic stiffness", "method": {"name": "r²SCAN, from the stresses under strains of about 1% with the atoms relaxed, at 0 K", "program": "dft", "known_error": "In our tests of r²SCAN on semiconductors and insulators without moments, the bulk modulus was typically 6% from the measured one (167 crystals), and the shear modulus 4%, mostly too high (57)."}, "notes": ["The constants are the independent ones, in Voigt's notation, with x along a and y in the plane of a and b.", "The first three moduli are a polycrystal's, as Hill's means of Reuss's and Voigt's bounds, and they give the sound speeds and the Debye temperature. The hydrostatic bulk modulus is a single crystal's, in the limit of zero pressure. The minimum conductivity is Cahill's estimate of what vibrations alone would carry in the same solid fully disordered, at high temperature, and isn't the crystal's.", "An elastically stable crystal can still have unstable vibrations.", "The remaining notes are on the crystal's structure and ground state.", "The gap in r²SCAN is typically 20 to 30% too narrow, by our tests."], "values": {"bulk_modulus_GPa": 199, "shear_modulus_GPa": 104, "young_modulus_GPa": 266, "poisson_ratio": 0.28, "elastically_stable": true, "elastic_constants_GPa": {"C11": 401, "C12": 69.2, "C13": 170, "C22": 406, "C23": 124, "C33": 273, "C44": 134, "C55": 120, "C66": 66.8, "C14": -0.2, "C15": -22.2, "C16": -0.1, "C24": 0.0, "C25": -3.8, "C26": -0.6, "C34": -0.3, "C35": -2.7, "C36": -0.2, "C45": -0.1, "C46": -11.2, "C56": 0.0}, "density_g_per_cm3": 4.27, "hydrostatic_bulk_modulus_GPa": 198, "bulk_modulus_bounds_GPa": [198, 201], "shear_modulus_bounds_GPa": [96.6, 112], "universal_anisotropy_index": 0.8, "bulk_over_shear_modulus": 1.91, "young_moduli_along_x_y_z_GPa": [292, 349, 178], "linear_compressibilities_along_x_y_z_per_TPa": [1.34, 1.59, 2.11], "longitudinal_sound_speed_km_per_s": 8.9, "transverse_sound_speed_km_per_s": 4.94, "mean_sound_speed_km_per_s": 5.5, "debye_temperature_K": 771, "minimum_lattice_thermal_conductivity_W_per_m_K": 2.3}, "structure": {"cell": {"a": 5.67, "b": 5.864, "c": 6.13, "alpha": 76.17, "beta": 76.28, "gamma": 89.99}, "sites": [["Ga", "2i", 0.2041, 0.2051, 0.181], ["Al", "2i", 0.2035, 0.7043, 0.1822], ["Al", "2i", 0.3173, 0.0799, 0.6822], ["Al", "2i", 0.3179, 0.579, 0.6813], ["O", "2i", 0.1093, 0.3299, 0.6803], ["O", "2i", 0.1165, 0.8329, 0.6678], ["O", "2i", 0.2577, 0.5078, 0.003], ["O", "2i", 0.2586, 0.9907, 0.0034], ["O", "2i", 0.433, 0.6613, 0.3453], ["O", "2i", 0.4389, 0.1643, 0.3518]], "relaxed_in": "r²SCAN", "starting_structure": "an ordered model of a disordered alloy, made by putting other elements into a structure from the Materials Project or the Crystallography Open Database and relaxing it with the learned potential PET-OMat"}, "ground_state": {"method": "r²SCAN", "program": "dft", "energy_above_hull_meV_per_atom": 12, "magnetic_order": "none"}, "run_times": {"this_property": ["r²SCAN relaxation in a fixed cell for the elastic constants, 13 runs (20 atoms, 96 k-points): from 26 s (5 steps) to 1.8 min (4 steps) on 4 vCPUs, summing to 12 min."]}}